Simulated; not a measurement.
{"formula": "TlCrSnS4", "space_group": "Pm", "property": "magnetic ground state among collinear orders", "method": {"name": "r²SCAN+rVV10", "program": "dft", "known_error": "On insulators without a U in our tests, it told rightly whether a magnet has a net moment or is an antiferromagnet in 124 of 135, missed measured ordered moments by 0.4 μB on average, and gave an order to 9 of 22 that really have none. Its competing phases and elements may have used any of our builds. Put on one zero, their energies agreed within 0.13 meV per atom in nine of ten, but about one magnetic run in fifty ended in another state."}, "notes": ["The moments are spins alone, and a site's is that within a sphere whose radius is about 0.4 of its atom's shortest bond.", "A label such as S1 counts that element's sites, in the structure's order.", "The values with spin–orbit coupling rest on a further run, with no atom moved and the spins started along c. All the others leave it out.", "Without a U, the gap in r²SCAN+rVV10 of a compound with moments on an open d shell can be several times too narrow."], "caution": "Some of these results are doubtful; see the notes after them.", "structure": {"cell": {"a": 6.209, "b": 3.627, "c": 7.841, "beta": 106.19}, "sites": [["Tl", "1a", 0, 0, 0], ["Cr", "1a", 0.15, 0, 0.5084], ["Sn", "1b", 0.6511, 0.5, 0.505], ["S", "1a", 0.5353, 0, 0.6933], ["S", "1a", 0.7659, 0, 0.3182], ["S", "1b", 0.0616, 0.5, 0.685], ["S", "1b", 0.2409, 0.5, 0.331]], "relaxed_in": "r²SCAN+rVV10", "starting_structure": "a calculated one, made by putting other elements into a structure from the Materials Project or the Crystallography Open Database and relaxing it with the learned potential PET-OMat"}, "values": {"magnetic_order": "antiferromagnetic", "kind_of_order_is_decided_in_this_method": true, "net_moment_μB_per_formula_unit": 0.0, "site_moments_μB": {"Cr": [2.75, -2.75], "S1": [0.04, -0.04], "S2": [0.04, -0.04], "S3": [0.06, -0.06], "S4": [0.06, -0.06]}, "with_spin_orbit": {"sizes_of_spin_moments_μB": {"Cr": 2.75}}, "without_it_on_the_same_k_points": {"sizes_of_spin_moments_μB": {"Cr": 2.75}}, "list_of_orders": [{"order": "the ground state's order (spins opposed in none of the Cr–Cr pairs at 3.63 Å, all at 6.21 Å and none at 7.84 Å)", "energy_meV_per_magnetic_atom": -19.5}, {"order": "spins opposed in none of the Cr–Cr pairs at 3.63 Å, all at 6.21 Å and half at 7.84 Å", "energy_meV_per_magnetic_atom": -19.4}, {"order": "spins opposed in none of the Cr–Cr pairs at 3.63 Å, all at 6.21 Å and all at 7.84 Å", "energy_meV_per_magnetic_atom": -19.1}, {"order": "spins opposed in half of the Cr–Cr pairs at 3.63 Å, all at 6.21 Å and none at 7.84 Å", "energy_meV_per_magnetic_atom": -4.6}, {"order": "parallel spins", "energy_meV_per_magnetic_atom": 0}, {"order": "spins opposed in all of the Cr–Cr pairs at 3.63 Å, all at 6.21 Å and all at 7.84 Å", "energy_meV_per_magnetic_atom": 15.0}]}, "ground_state": {"method": "r²SCAN+rVV10", "program": "dft", "energy_above_hull_meV_per_atom": 0}, "notes_on_the_results": {"notes": ["By their coarse meshes of k-points, the list's energies can be several meV off.", "Spins are parallel out to 3.63 Å, and opposed in all of the Cr–Cr pairs at 6.21 Å and in all at 7.19 Å. The spins form alternating (100) layers, 6.0 Å apart.", "This is the lowest state found from 12 collinear starts. The list's distances and energies, per Cr, are from rougher runs with fewer k-points, on the structure relaxed from parallel spins. With the two compared states relaxed and with the full k-points, this state lies 19.7 meV per Cr below parallel spins. The list leaves out further states, from 0.0 up."]}}